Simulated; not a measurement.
{"formula": "CaLa5Pt6", "space_group": "Immm", "property": "electric field gradients and quadrupole couplings", "method": {"name": "r²SCAN", "program": "dft", "known_error": "These runs use's own PAW data, which differ from the ground state's."}, "notes": ["The gradients are for atoms at rest. Vzz is the tensor's principal value of largest size. A coupling is the size of eQVzz/h, for the isotope's tabulated quadrupole moment Q (Stone, IAEA, INDC(NDS)-0833, 2021). A site's number counts its element's sites in the structure's order.", "Spin–orbit coupling is left out, which can move the gradients at and beside Pt. In our tests it moved some heavy elements' by next to nothing, and Bi's in Bi₂Se₃ by over half."], "caution": "Some of these results are doubtful; see the notes after them.", "structure": {"cell": {"a": 5.153, "b": 7.261, "c": 15.355}, "sites": [["Ca", "2a", 0, 0, 0], ["La", "2d", 0.5, 0, 0.5], ["La", "4i", 0, 0, 0.33], ["La", "4j", 0.5, 0, 0.1564], ["Pt", "4h", 0, 0.2319, 0.5], ["Pt", "8l", 0, 0.2563, 0.1715]], "relaxed_in": "r²SCAN", "starting_structure": "a calculated one from the Alexandria database"}, "values": {"sites": {"Ca": {"Vzz_1e21_V_per_m2": 0.55, "asymmetry": 0.8, "isotope": "43Ca", "quadrupole_coupling_size_MHz": 0.547, "highest_NQR_line_MHz": 0.109}, "La1": {"Vzz_1e21_V_per_m2": 4.32, "asymmetry": 0.06, "isotope": "139La", "quadrupole_coupling_size_MHz": 21.5, "highest_NQR_line_MHz": 4.61}, "La2": {"Vzz_1e21_V_per_m2": -0.99, "asymmetry": 0.87, "isotope": "139La", "quadrupole_coupling_size_MHz": 4.91, "highest_NQR_line_MHz": 0.967}, "La3": {"Vzz_1e21_V_per_m2": -2.37, "asymmetry": 0.67, "isotope": "139La", "quadrupole_coupling_size_MHz": 11.8, "highest_NQR_line_MHz": 2.41}, "Pt1": {"Vzz_1e21_V_per_m2": 8.49, "asymmetry": 0.25, "Vzz_axis": "along c"}, "Pt2": {"Vzz_1e21_V_per_m2": -6.35, "asymmetry": 0.33, "Vzz_axis": "along its bonds to Ca and La"}}}, "ground_state": {"method": "r²SCAN", "program": "dft", "energy_above_hull_meV_per_atom": 90, "magnetic_order": "none"}, "notes_on_the_results": {"notes": ["At Pt1, a coarser mesh of k-points changes the gradient by 8%.", "By Löwdin's projections in the DFT code, Pt1's d orbitals hold 9.06 electrons, and dxy + dx²−y² − (dxz + dyz)/2 − dz² is +0.02, with z along the axis of Vzz; Pt2's d orbitals hold 9.05 electrons, and dxy + dx²−y² − (dxz + dyz)/2 − dz² is −0.03, with z along the axis of Vzz. These counts move charge from anions to cations, so they compare only between sites with like neighbours, and to about 0.03 electron. A positive imbalance makes Vzz more positive, but uneven p orbitals, which aren't counted, often outweigh it.", "The gradient at Pt1 and Pt2 is what is left of large parts that cancel.", "At Ca, La1, La2 and La3, a coarser mesh of k-points may change the gradient by up to a quarter, or by 0.04 × 10²¹ V/m² where it is small.", "We haven't compared a gradient at Pt1 and Pt2 with measurement, so the known error doesn't cover it.", "Where the asymmetry is near 1, Vzz's sign and axis say little."]}, "run_times": {"this_property": ["r²SCAN single point with electric field gradients (12 atoms, 648 k-points): 3.0 min on 4 vCPUs (Intel Xeon).", "r²SCAN single point with electric field gradients on a coarser k-mesh as a check (12 atoms, 320 k-points): 93 s on 4 vCPUs (Intel Xeon).", "r²SCAN single point (12 atoms, 320 k-points): 25 s on 16 vCPUs (Intel Xeon).", "Together these used 25 vCPU-minutes."]}}